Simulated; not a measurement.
{"formula": "BaCaCu2Zn2", "space_group": "P-3m1", "property": "optical response and colour of a metal", "method": {"name": "r²SCAN", "program": "dft", "known_error": "In our tests on 21 metals, its reflectance near 633 nm missed the measured one by 4 percentage points in the median, but by 19 to 28 in copper, TiN and AuAl₂, and in an earlier test by 38 in VN."}, "notes": ["The spectrum is that of independent particles, without local fields or spin–orbit coupling. The free electrons' damping isn't calculated, but taken as 0.1 eV. The transitions between bands are smeared by 0.1 eV, and their lifetimes, which would smooth peaks and dips, are left out.", "A reflectance is a flat surface's at normal incidence, and the colour is that of its mirror reflection in daylight. They and ε are means over polarisations. The film is free-standing and has that mean ε, and the sunlight is AM1.5G. The sphere is far smaller than the wavelength, and a value for a range is a mean over photon energy. The dip is the lowest clear local minimum from 390 to 750 nm, and its place is only rough.", "r²SCAN puts the filled d bands of Cu too high, so any transitions from them begin too low, in a true metal by some tenths of an eV.", "The lowest plasmon is taken as the first energy at which ε₁ rises through zero with an ε₂ under 2, or under 5 if that zero is sharp. The strongest peak of energy loss can lie far higher. Over 8 eV ε₁ often grazes zero, so the plasmon can be many eV wide, and another zero could have counted. Its energy hasn't been tested against measurement."], "values": {"unscreened_plasma_energy_of_free_electrons_eV": 4.57, "least_unscreened_plasma_energy_over_polarisations_eV": 2.32, "polarisation_of_plasmon_and_onset": "across c", "lowest_plasmon_eV": 10.52, "interband_onset_eV": null, "reflectance_percent": {"450 nm": 66, "550 nm": 69, "633 nm": 63, "650 nm": 64}, "permittivity_at_633_nm": {"ε1": -9.6, "ε2": 12}, "dip_in_reflectance": {"wavelength_nm": 630, "reflectance_percent": 63}, "interband_ε2": {"0.5 eV": 62, "0.75 eV": 34, "1 eV": 29, "1.25 eV": 29, "1.5 eV": 21, "2 eV": 12, "3 eV": 6.4, "5 eV": 4.0}, "plasmonic_quality_−ε1/ε2_at_633_nm": 0.8, "colour_CIELAB": {"L*": 86, "a*": -5, "b*": 3, "C*": 6}, "sunlight_absorbed_by_an_opaque_piece_percent": 31, "daylight_through_a_10_nm_film_percent": 34, "width_of_hyperbolic_range_eV": 0.0, "absorption_of_a_small_sphere_in_water_um2_per_um3": {"400 to 700 nm": 29, "700 to 1350 nm": 4.8}, "mean_interband_ε2_from_800_to_2500_nm": 33}, "structure": {"cell": {"a": 4.417, "c": 8.209}, "sites": [["Ba", "1a", 0, 0, 0], ["Ca", "1b", 0, 0, 0.5], ["Cu", "2d", "1/3", "2/3", 0.297], ["Zn", "2d", "1/3", "2/3", 0.7045]], "relaxed_in": "r²SCAN", "starting_structure": "a calculated one from the Alexandria database"}, "ground_state": {"method": "r²SCAN", "program": "dft", "energy_above_hull_meV_per_atom": 54, "magnetic_order": "none"}, "notes_on_the_results": {"notes": ["The free electrons' plasma energy is 4.57 eV (5.3 across c and 2.3 along c). The plasmon is given for light polarised across c, where the crystal conducts best. That polarisation's ε₁ first rises through zero at 7.10 eV, but with an ε₂ of 2.1 that is too damped to count as a plasmon. With such a loss a zero counts only if its width is under a fifth of its energy, and this one's width is more than that energy. The lowest zero that is sharp, or has little loss, is the plasmon at 10.52 eV. By axis, the lowest plasmons are: none under 8 eV (a zero at 7.10 eV is too damped) across c and 4.64 eV (a zero at 0.44 eV is too damped) along c.", "Up to 8 eV, the mean ε₂ of the transitions between bands has local peaks of 4.2 at 5.0 eV and 2.6 at 7.4 eV. For light polarised across c, the ε₂ of the transitions between bands is already over 1 at 0.3 eV, the lowest energy that is looked at, so no onset is given. A clear window, in which it stays under 1 just above the plasmon, is looked for only where the plasmon lies under 5 eV.", "At 633 nm, by axis, ε is −15 + 13i across c and 0.72 + 11i along c. Depending on the polarisation, it reflects 74% across c and 42% along c, a contrast of 32 points.", "Between 0.5 and 5 eV, a small sphere of it in water absorbs with its most prominent peak at 4.18 eV, where its cross-section for each volume is 146 μm² per μm³ and ε is −2.7 + 2.4i for the polarisation that absorbs most. The sphere's plasmon needs ε₁ near −3.5 and a small ε₂.", "From 0.45 eV to 1.10 eV, ε₁ is negative for one polarisation and positive for another, and that is the widest of several such stretches. But to count as hyperbolic it has to be larger in size than ε₂ in both, and no such range is 0.05 eV wide. Within that stretch it comes nearest at 0.79 eV, where ε is −54 + 35i across c and 12 + 39i along c."]}, "run_times": {"this_property": ["r²SCAN single point with independent-particle optics (6 atoms, 576 k-points, 92 bands, k·p interpolation between the k-points): 72 s on 4 vCPUs (AMD EPYC)."]}}